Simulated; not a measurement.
{"material": "amorphous SiO₂/largely crystalline HfO₂ with an oxide layer of V, at 3.6×10¹⁴ cations/cm²", "family": "thinner and thicker dipole layers between amorphous silica and largely crystalline hafnia", "design": {"dopant": "V", "codopant": null, "share": 50, "cations": 4}, "added_cations_1e14_per_cm2": {"V": 3.63}, "method": "Learned potentials made this structure. NEP89 quenched the two films, and PET-MAD relaxed them, and then, with every mass set to 25 u, melted the middle of the stack at 5000 K, held it at 3200 K for 4.5 ps, cooled it to 1400 K in 9 ps and then to 100 K, and relaxed it. r²SCAN at 500 eV (PAW, Γ point, dipole correction) then relaxed it for up to 12 steps, towards 0.12 eV/Å. Atoms tagged 0 stayed where the potentials put them, and those tagged 2 moved as one body. The undoped stacks' and crystalline oxides' values were calculated beforehand in the DFT code, with the same PAW files. A threshold shift is the vacuum step of a blank, which is the same stack with a layer of HfO₂, less this stack's. The blank's layer has as many cations as this one. What HSE06 adds to the blank is taken from a blank with eight. No cell was tested for whether bonds still join the silica to the hafnia.", "check_against_measurements": "At this dose the method failed its check. With La, Al and Y, mean shifts from the blank were 0.165 V off, where predicting no shift gives 0.166, though the three came out in the measured order. From the stack with no layer, which wasn't the check's zero, they were 0.05 V off. The measured values were interpolated or scaled from other doses, and the other elements and quantities are unchecked at this one. No measured shift was compared for V.", "limits": "There is no silicon channel, gate metal or fixed charge, and the layer was put at the interface by hand. The potentials have no explicit long-range electrostatics. PET-MAD's energies favour large dipoles more than r²SCAN's do, so it probably exaggerates differences between layers. The slab's free faces can set its gap. The melt's height is fixed by an assumed volume for each oxide, which the added thickness mostly repeats.", "note": "This is one small glass. Its step scatters from glass to glass by 0.6 to 1.2 V, depending on the layer, so only the mean of many is a prediction. A state's shares are as the DFT code divides it among the atoms, and another division would give other shares.", "zero_of_the_shifts": "The blank only adds HfO₂ to HfO₂, which should shift nothing, yet its vacuum step lies 0.21 ± 0.05 V from that of the stack with no layer, for an unknown cause. So the zero of these shifts is unsure by about that much, and those from the blank were mostly more negative than the measured ones. This layer's mean shift is negative from the blank and positive from the stack with no layer, so the calculation doesn't show which way it moves a threshold.", "threshold_shift_of_all_cells_V": {"mean": -0.183, "standard_error": 0.064, "cells": 127, "mean_from_the_stack_with_no_layer": 0.032}, "r2SCAN": {"vacuum_step_hafnia_less_silica_eV": -0.547, "slab_gap_eV": 1.723, "highest_filled_state_shares": {"O": 0.96, "Si": 0.0, "Hf": 0.04, "V": 0.0}, "lowest_empty_state_shares": {"O": 0.29, "Si": 0.02, "Hf": 0.01, "V": 0.68}, "threshold_shift_V": -1.244, "largest_force_left_eV_per_angstrom": 0.091, "dopants": {"V": {"effective_coordination_number": 3.79, "oxygen_bond_angstrom": 1.733, "share_of_its_oxygens_on_Si": 0.35, "share_of_its_oxygens_on_Hf": 0.65}}, "Si_O_Si_bridges": 42, "oxygens_on_one_Si": 12, "O_O_bonds": 0}, "structure_from_the_learned_potentials": {"cell_angstrom": [10.5, 10.5, 28.0], "elements": "O Si O O O O O O O O O O O Si Si Si O O Si Si O O O O Si Si O Si Si O Si O Si O O O O Si O Si Si O O O Si O O O O O Si O O O O O O O Si O Si O Si O O Si Si Si Si O O O O Hf O O O Hf O O O Hf O O Hf O O Hf Hf O O Hf O O O O Hf O O O O Hf Hf O Hf O Hf Hf O Hf O O O Hf O O Hf O O Hf O O O Hf Hf O Hf O O O O Hf Hf O O Hf O O O O O Hf O O O V O O O V O O V O O O V O", "tags": "10011000111011110011001000001110011011000111110101101001111000011100110012112122211122112221111112212122222121121222112122112111221221122111222111111111111111", "positions_angstrom": [[7.73, 0.563, 11.423], [8.002, 7.991, 5.897], [7.133, 3.147, 7.268], [7.92, 6.619, 9.368], [1.232, 4.768, 10.412], [8.863, 3.274, 5.36], [6.727, 7.056, 5.51], [1.797, 2.548, 8.347], [10.414, 10.297, 12.151], [7.592, 5.965, 15.055], [2.677, 6.81, 10.686], [3.029, 1.208, 6.433], [0.88, 2.379, 11.852], [6.9, 1.916, 11.158], [0.232, 3.78, 11.235], [1.895, 7.159, 12.095], [7.755, 9.486, 5.235], [6.931, 1.698, 5.011], [6.213, 5.576, 15.89], [3.359, 9.821, 12.16], [6.109, 5.636, 7.643], [7.339, 0.576, 7.371], [9.92, 3.217, 9.981], [2.779, 5.827, 8.248], [5.842, 5.8, 6.056], [6.678, 1.872, 8.138], [9.803, 2.257, 7.816], [6.895, 0.259, 5.812], [4.986, 9.108, 9.41], [1.937, 5.919, 13.112], [9.883, 8.761, 12.452], [10.271, 7.116, 8.028], [10.006, 3.238, 6.497], [2.371, 0.341, 11.388], [3.082, 3.339, 12.926], [5.298, 10.439, 5.815], [7.746, 3.576, 14.235], [6.862, 4.752, 11.719], [10.113, 4.796, 6.943], [2.876, 5.554, 6.649], [8.895, 7.682, 8.686], [7.076, 2.139, 9.601], [6.228, 5.195, 10.296], [6.525, 9.607, 9.726], [7.874, 9.598, 10.657], [7.913, 5.669, 12.493], [8.03, 8.326, 7.481], [3.69, 4.297, 10.374], [1.516, 6.285, 6.064], [5.285, 2.031, 11.546], [0.858, 0.809, 11.346], [4.183, 9.732, 7.98], [7.547, 3.277, 11.716], [0.881, 2.665, 5.848], [4.234, 6.1, 5.925], [9.056, 9.01, 9.652], [2.671, 8.449, 12.673], [4.311, 9.415, 10.866], [2.592, 5.441, 9.84], [3.01, 3.944, 6.455], [10.464, 6.344, 6.604], [6.355, 4.455, 5.24], [4.367, 0.51, 7.018], [0.355, 7.649, 11.774], [0.411, 0.823, 9.787], [6.344, 6.283, 9.099], [2.219, 2.569, 6.767], [7.271, 3.165, 5.655], [0.309, 2.221, 9.012], [5.253, 7.497, 9.208], [9.401, 7.14, 5.598], [5.075, 1.674, 7.921], [7.615, 9.972, 18.811], [9.2, 10.087, 22.561], [1.891, 8.3, 17.455], [4.696, 5.545, 15.377], [5.7, 8.624, 21.168], [9.174, 5.994, 18.89], [2.2, 0.847, 20.981], [2.201, 3.372, 21.17], [7.451, 0.881, 22.937], [7.26, 8.4, 17.622], [10.487, 4.823, 18.058], [8.154, 1.034, 14.749], [7.45, 7.505, 21.458], [3.949, 6.132, 22.929], [1.326, 2.255, 14.866], [1.36, 4.2, 13.96], [2.201, 10.089, 22.562], [3.952, 8.94, 22.989], [9.198, 0.841, 20.978], [8.908, 9.838, 15.259], [7.466, 1.909, 19.341], [10.043, 4.507, 15.072], [6.246, 6.597, 17.182], [7.362, 7.239, 19.372], [7.481, 2.368, 16.054], [3.951, 0.881, 22.933], [2.201, 8.622, 21.17], [4.101, 1.804, 19.275], [5.701, 6.098, 20.976], [3.802, 4.074, 16.526], [3.95, 2.256, 21.462], [9.2, 3.367, 21.173], [5.701, 4.841, 22.558], [7.447, 3.691, 22.988], [3.949, 7.508, 21.459], [0.482, 3.439, 16.859], [7.449, 8.939, 22.984], [5.867, 0.717, 18.833], [6.424, 4.069, 16.453], [0.452, 3.688, 22.988], [10.202, 4.436, 12.6], [5.701, 10.09, 22.561], [9.202, 8.618, 21.17], [0.448, 6.129, 22.938], [9.206, 0.894, 18.778], [4.417, 4.563, 18.319], [9.204, 6.091, 20.977], [2.287, 1.118, 18.731], [2.195, 6.096, 20.979], [3.951, 3.691, 22.987], [9.228, 7.585, 17.513], [2.959, 1.112, 15.148], [0.45, 7.502, 21.463], [0.538, 9.97, 19.081], [5.935, 5.571, 18.989], [3.715, 0.085, 13.553], [0.451, 8.938, 22.989], [7.45, 6.132, 22.929], [7.34, 8.878, 15.731], [2.2, 4.84, 22.561], [7.449, 2.254, 21.463], [0.302, 7.388, 19.351], [2.773, 0.216, 16.92], [0.451, 2.253, 21.462], [5.7, 3.374, 21.167], [2.257, 2.767, 17.478], [4.088, 7.346, 19.139], [0.419, 2.005, 19.205], [5.703, 0.848, 20.981], [9.201, 4.839, 22.561], [0.448, 0.879, 22.933], [6.229, 1.268, 16.996], [5.279, 9.27, 17.743], [0.327, 8.596, 18.094], [9.733, 10.043, 17.075], [4.253, 2.48, 15.448], [3.392, 9.813, 19.337], [4.287, 3.497, 11.821], [8.306, 8.699, 11.963], [5.432, 4.545, 12.565], [8.603, 4.927, 14.048], [9.906, 8.642, 14.048], [9.205, 2.284, 17.111], [1.982, 4.663, 15.806], [3.668, 8.687, 18.203], [7.658, 4.7, 18.91]]}, "structure_after_r2SCAN": {"cell_angstrom": [10.5, 10.5, 28.0], "elements": "O Si O O O O O O O O O O O Si Si Si O O Si Si O O O O Si Si O Si Si O Si O Si O O O O Si O Si Si O O O Si O O O O O Si O O O O O O O Si O Si O Si O O Si Si Si Si O O O O Hf O O O Hf O O O Hf O O Hf O O Hf Hf O O Hf O O O O Hf O O O O Hf Hf O Hf O Hf Hf O Hf O O O Hf O O Hf O O Hf O O O Hf Hf O Hf O O O O Hf Hf O O Hf O O O O O Hf O O O V O O O V O O V O O O V O", "tags": "10011000111011110011001000001110011011000111110101101001111000011100110012112122211122112221111112212122222121121222112122112111221221122111222111111111111111", "positions_angstrom": [[7.75, 0.519, 11.432], [8.002, 7.991, 5.897], [7.133, 3.147, 7.268], [7.93, 6.626, 9.369], [1.399, 4.732, 10.465], [8.863, 3.274, 5.36], [6.727, 7.056, 5.51], [1.797, 2.548, 8.347], [10.46, 10.28, 12.141], [8.002, 6.13, 14.943], [2.774, 6.842, 10.678], [3.029, 1.208, 6.433], [0.866, 2.363, 11.905], [6.971, 1.896, 11.148], [0.349, 3.795, 11.27], [2.005, 7.218, 12.086], [7.755, 9.486, 5.235], [6.931, 1.698, 5.011], [6.692, 5.741, 15.869], [3.44, 9.897, 12.138], [6.109, 5.636, 7.643], [7.339, 0.576, 7.371], [10.008, 3.305, 9.992], [2.779, 5.827, 8.248], [5.842, 5.8, 6.056], [6.678, 1.872, 8.138], [9.803, 2.257, 7.816], [6.895, 0.259, 5.812], [5.019, 9.091, 9.398], [2.113, 6.01, 13.133], [9.972, 8.728, 12.43], [10.271, 7.116, 8.028], [10.006, 3.238, 6.497], [2.413, 0.397, 11.394], [3.178, 3.364, 12.834], [5.298, 10.439, 5.815], [8.059, 3.67, 14.182], [7.007, 4.728, 11.707], [10.113, 4.796, 6.943], [2.876, 5.554, 6.649], [8.895, 7.682, 8.686], [7.148, 2.102, 9.587], [6.336, 5.132, 10.282], [6.571, 9.55, 9.729], [7.919, 9.56, 10.667], [8.094, 5.653, 12.403], [8.03, 8.326, 7.481], [3.855, 4.366, 10.317], [1.516, 6.285, 6.064], [5.354, 2.052, 11.499], [0.886, 0.82, 11.354], [4.183, 9.732, 7.98], [7.651, 3.231, 11.718], [0.881, 2.665, 5.848], [4.234, 6.1, 5.925], [9.092, 9.009, 9.638], [2.731, 8.54, 12.659], [4.345, 9.462, 10.827], [2.694, 5.464, 9.847], [3.01, 3.944, 6.455], [10.464, 6.344, 6.604], [6.355, 4.455, 5.24], [4.367, 0.51, 7.018], [0.453, 7.639, 11.722], [0.403, 0.862, 9.806], [6.366, 6.255, 9.109], [2.219, 2.569, 6.767], [7.271, 3.165, 5.655], [0.311, 2.253, 9.019], [5.267, 7.466, 9.233], [9.401, 7.14, 5.598], [5.075, 1.674, 7.921], [8.232, 10.093, 18.802], [9.825, 10.17, 22.579], [2.507, 8.396, 17.462], [5.166, 5.73, 15.387], [6.325, 8.706, 21.186], [9.752, 6.117, 18.91], [2.825, 0.929, 20.999], [2.826, 3.455, 21.187], [8.076, 0.964, 22.955], [7.828, 8.519, 17.64], [11.051, 4.955, 18.064], [8.756, 1.214, 14.788], [8.074, 7.588, 21.475], [4.573, 6.214, 22.947], [1.693, 2.361, 14.995], [1.611, 4.316, 14.058], [2.825, 10.172, 22.58], [4.576, 9.022, 23.007], [9.823, 0.924, 20.996], [9.477, 9.997, 15.268], [8.095, 2.012, 19.374], [10.332, 4.562, 15.099], [6.792, 6.746, 17.172], [7.957, 7.35, 19.378], [8.067, 2.552, 16.076], [4.575, 0.964, 22.95], [2.825, 8.705, 21.188], [4.715, 1.878, 19.294], [6.326, 6.181, 20.994], [4.294, 4.219, 16.497], [4.575, 2.339, 21.48], [9.825, 3.45, 21.191], [6.325, 4.923, 22.576], [8.072, 3.774, 23.005], [4.574, 7.59, 21.477], [1.038, 3.465, 17.001], [8.074, 9.022, 23.002], [6.498, 0.856, 18.841], [6.943, 4.239, 16.422], [1.076, 3.771, 23.005], [10.395, 4.535, 12.618], [6.326, 10.173, 22.579], [9.827, 8.701, 21.187], [1.072, 6.212, 22.955], [9.814, 0.977, 18.792], [4.99, 4.699, 18.268], [9.828, 6.174, 20.994], [2.91, 1.226, 18.738], [2.819, 6.178, 20.997], [4.576, 3.773, 23.005], [9.815, 7.716, 17.524], [3.372, 1.256, 15.143], [1.074, 7.584, 21.481], [1.117, 10.054, 19.099], [6.504, 5.686, 18.982], [3.909, 0.166, 13.488], [1.076, 9.021, 23.007], [8.074, 6.215, 22.947], [7.885, 9.138, 15.798], [2.825, 4.922, 22.578], [8.074, 2.337, 21.481], [0.903, 7.488, 19.358], [3.307, 0.367, 16.911], [1.075, 2.336, 21.479], [6.325, 3.456, 21.185], [2.879, 2.91, 17.523], [4.713, 7.441, 19.156], [1.036, 2.125, 19.157], [6.328, 0.93, 20.998], [9.825, 4.921, 22.579], [1.073, 0.962, 22.951], [6.797, 1.482, 17.015], [5.866, 9.431, 17.81], [0.926, 8.691, 18.098], [10.385, 10.164, 17.046], [4.667, 2.643, 15.338], [3.894, 9.87, 19.327], [4.411, 3.544, 11.768], [8.392, 8.658, 11.959], [5.567, 4.543, 12.558], [8.936, 4.996, 13.96], [10.115, 8.593, 14.015], [9.749, 2.38, 17.187], [2.41, 4.764, 15.815], [4.258, 8.764, 18.213], [8.231, 4.827, 18.883]]}, "run_times": ["melt and quench of 2 cells with the learned potential PET-MAD, 64 runs (158 atoms): 4,164 to 5,514 s each on 4 vCPUs (AMD EPYC).", "r²SCAN relaxation, 128 runs (158 atoms): 107 to 878 s each on 16 vCPUs (AMD EPYC, Intel Xeon).", "HSE06 single point, 4 runs (158 atoms): 490 to 1,251 s each on 16 vCPUs (AMD EPYC, Intel Xeon)."]}